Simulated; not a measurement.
{"formula": "NaGeSbO5", "space_group": "C2/c", "property": "band gap", "method": {"name": "HSE06, without phonons or spin–orbit coupling, but for the values that name the coupling", "program": "dft"}, "notes": ["The change that spin–orbit coupling makes to the gap is from HSE06 made self-consistent with it."], "caution": "The crystal's structure or ground state is in some doubt; see the notes after the results.", "values": {"band_gap_eV": 4.14, "gap_type": "direct", "valence_top_at": "Γ", "conduction_bottom_at": "Γ", "least_direct_gap_eV": 4.14, "band_gap_with_spin_orbit_eV": 4.14, "least_direct_gap_with_spin_orbit_eV": 4.14}, "structure": {"cell": {"a": 6.742, "b": 8.904, "c": 7.248, "beta": 114.75}, "sites": [["Na", "4e", 0, 0.3331, 0.25], ["Ge", "4e", 0, 0.686, 0.25], ["Sb", "4a", 0, 0, 0], ["O", "4e", 0, 0.0785, 0.25], ["O", "8f", 0.1097, 0.2023, 0.6161], ["O", "8f", 0.192, 0.4368, 0.9213]], "relaxed_in": "r²SCAN", "starting_structure": "a measured one from the Crystallography Open Database"}, "ground_state": {"method": "r²SCAN", "program": "dft", "energy_above_hull_meV_per_atom": 0, "band_gap_eV": 3.03, "band_gap_with_spin_orbit_eV": 3.03, "magnetic_order": "none"}, "notes_on_the_results": {"notes": ["The remaining notes are on the crystal's structure and ground state.", "Learned potentials relaxed some other structures of this formula and put them higher, and DFT didn't calculate them, so one may still be lower."], "on_the_method": {"known_error": "In our tests on crystals other than halides to which it gave 4 to 6 eV, HSE06 missed 14 measured band gaps by 0.4 eV on average, nearly always too narrow, and 28 edges of absorption by as much, either way."}}, "run_times": {"this_property": ["HSE06 single point with band energies (16 atoms, 30 k-points, bands at 4 k-points): 23 s on 16 vCPUs (AMD EPYC).", "HSE06 single point (16 atoms, 3×3×3 k-mesh): 13 s on 16 vCPUs (AMD EPYC).", "HSE06+SOC single point (16 atoms, 3×3×3 k-mesh): 66 s on 16 vCPUs (AMD EPYC).", "Together these used 27 vCPU-minutes."]}}